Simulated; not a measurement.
{"what": "Modifying a surface, as before an etch: added HBr, on bare α-MoO₃(010)", "coverage": "2 HBr molecules in the cell, which is 1.5 per nm², or 2/9 for each (1×1) cell of the unreconstructed face", "series": "The coverage changes, through 1, 2, 4, 7, 9 and 14 in the cell.", "method": "Plane-wave PAW DFT in our DFT code, with a smooth cutoff centred on 570 eV, a Γ-centred 2×2 mesh, a dipole correction, and Gaussian smearing of 0.02 eV, extrapolated to zero. Slabs and gases were relaxed in r²SCAN+rVV10. RPBE, rev-vdW-DF2 and HSE06 are single points on the r²SCAN+rVV10 structures and lattice, and of those only rev-vdW-DF2 has dispersion. The cell keeps the untreated lattice, so a modified layer can be strained. Energies have no zero-point, thermal or spin–orbit terms, and none is a barrier. Each slab's energy had a search for lower electronic states, spin-polarised ones included (a lighter one in HSE06). Each gas is the lowest of a few shapes, in each functional's own lowest spin, which needn't be the measured ground state.", "starting_surface": "Mo₁₈O₅₄, over 129.2 Å². The slab was cut from the bulk crystal, with one double layer of octahedra, of which the lower Mo and two in three of their O are held. The face's indices are those of the setting Pbnm. The slab is one sheet, which is too thin for a step that removes Mo.", "search": "Basin hopping with short anneals, on the learned potentials PET-MAD-XS and PET-MAD-S (1.6), which have no spin, tried 3,335 structures, with the added atoms on the surface, in its bonds and beneath it. The lowest structures at a neighbouring coverage (after a further search) and with other added elements were also tried here, first on a learned potential. The structure shown was missed by this coverage's own search, and made from the lowest with another element in the added one's place. The surface's own atoms could move, but none was added or lost. A structure didn't count if a molecule had come off (but for a hydride that hydrogen bonds hold), if two like added atoms had bonded, if one lay among the held atoms, or if it stood over 6 Å above the starting top. DFT calculated 17 of them and relaxed 7, with PET-MAD-S choosing the optimiser's steps. The lowest in this cell needn't be the real surface's form, nor one that it can reach.", "known_errors": "This surface's values haven't been checked against measurements. On elemental metals, r²SCAN+rVV10 overbound 14 measured adatoms by a mean 12% of their bonds (0.41 eV), and RPBE erred by 5%. Against nine measured enthalpies of reactions among main-group gases, the bare electronic energies were off by a mean 2% (0.16 eV) in r²SCAN+rVV10, 8% in RPBE, 5% in rev-vdW-DF2 and 2% in HSE06. Against four of tungsten's fluorides, which also lack spin–orbit coupling, r²SCAN+rVV10 overbound by a mean 7% (0.9 eV). Removal energies haven't been checked against measurements, and aren't etch rates. They can jump by several eV between coverages, with how well the hole heals. Of about 1,600 whose remaining atoms another calculation also reached, a fifth were over 10% lower with the rest in its lowest known form. RPBE's removal energies can be far below the others'. In one test each on Si, TiN and HfO₂, relaxing the slabs in RPBE at its own volume raised them by 1, 5 and 19% (up to 0.65 eV), which closed under a fifth of that difference. A second search, twice as hard and from another seed, ended over 0.05 eV a cell above or below the first in 3 of 78 plain overlayers, and in 33 of 76 rebuilt layers. Those 33 differed by a median 3% of the mean reaction energy (0.04 eV), and four by over 10%. On the same structures and one k-point, VASP differed from our DFT code by a mean 0.7% in both 173 reaction energies (0.01 eV) and 100 removal energies (0.03 eV).", "lowest_structure_in_r²SCAN+rVV10": "The added atoms lie on the surface, and break none of its back bonds. Still whole: 2 of the 2 HBr.", "reaction_energies_eV (negative is downhill)": [{"reaction": "HBr(g) → HBr(surface, split or whole)", "mean_from_the_starting_surface": {"r²SCAN+rVV10": -0.22, "RPBE": 0.13, "rev-vdW-DF2": -0.18, "HSE06": 0.0}, "methods_on_its_sign": "they disagree, though the two with dispersion agree", "mean_from_1_to_2_in_the_cell": {"r²SCAN+rVV10": -0.26, "RPBE": 0.11, "rev-vdW-DF2": -0.21, "HSE06": -0.03}}], "taking_off_an_atom": {"about": "The energy to take one atom of the surface into the gas, alone or with ligands from within 5 Å. PET-MAD-S ranked up to 12 unlike atoms that have enough within that reach, mostly with only their own and the nearest others, and DFT relaxed what the easiest of those left behind. That had no further search, so each value is an upper bound on its reaction's energy in this cell. A lone atom was taken from a modified site. Bonds and moves are net changes, since a like atom can drop into the hole. Only these products were tried.", "from_this_surface": [{"leaves_as": "H₂O(g)", "its_unpaired_electrons_in_r²SCAN+rVV10": 0, "energy_eV": {"r²SCAN+rVV10": 0.98, "RPBE": 1.23, "rev-vdW-DF2": 0.93, "HSE06": 1.12}, "methods_on_the_sign": "they agree", "bonds_cut": {"Mo–O": 1, "Br–H": 2}, "net_bonds_gained_by_the_rest": {"Mo–Br": 3}, "its_ligands": "It had none of its 2 ligands, and took 2 from other atoms.", "atoms_tried": 4, "largest_move_of_the_rest_Å": 2.79}]}, "the_modified_layer": {"about": "All in r²SCAN+rVV10, as means over each group. For the surface's own atoms, two numbers are the values before and after the modification. Bonds are judged by distance. A back bond joins two of the starting surface's atoms, other than H and terminal groups, and counts as broken once it's 25% longer or another atom has gone into it. ICOHP (more negative for a stronger covalent bond, and not a bond energy) and the bond order ICOBI come from our DFT code's own, still provisional projection, and compare only between bonds of the same elements. Bader's charges are left out where their basins are in doubt. Löwdin's depend on the projection, and show only trends.", "added_atoms": [{"atoms": "2 Br, bonded to 1 H", "height_over_those_Å": 0.17, "Bader_charge_e": -0.14, "Löwdin_charge_e": -0.12, "Br–H": {"length_Å": 1.427, "ICOHP_eV": -6.9, "ICOBI": 0.92}}, {"atoms": "2 H, bonded to 1 Br", "height_over_those_Å": -0.17, "Bader_charge_e": 0.17, "Löwdin_charge_e": 0.2, "H–Br": {"length_Å": 1.427, "ICOHP_eV": -6.9, "ICOBI": 0.92}}], "lowest_and_highest_added_atom_over_the_starting_top_Å": [1.75, 2.24], "mean_distance_to_the_nearest_like_added_atom_Å": {"Br": 3.92, "H": 3.19}, "broken_back_bonds_in_the_cell": 0, "held_by_hydrogen_bonds_alone": {"HBr": 2}}, "levels_eV": {"about": "The edges are the highest filled and lowest empty levels on the mesh, from the vacuum over the top face. The whole slab's are often states of its untreated back, so the upper half's take only levels with a third or more of their weight above about the starting slab's middle, and can jump by 1 eV or more as a level crosses that share. They are a thin slab's, which may be surface states, and aren't the bulk's ionisation energy or electron affinity.", "edges": {"r²SCAN+rVV10": {"before": {"whole_slab": [-8.9, -6.58], "upper_half": [-8.9, -6.58]}, "after": {"whole_slab": [-7.72, -6.55], "upper_half": [-7.72, -6.55]}}, "HSE06": {"before": {"whole_slab": [-9.62, -6.35], "upper_half": [-9.62, -6.35]}, "after": {"whole_slab": [-8.29, -6.34], "upper_half": [-8.29, -6.34]}}}, "rise_of_the_vacuum_level_over_the_held_atoms'_potential": {"r²SCAN+rVV10": -0.02, "RPBE": -0.02, "rev-vdW-DF2": -0.04, "HSE06": 0.01}}, "other_structures": {"others_that_r²SCAN+rVV10_relaxed_to_within_0.01_to_0.2_eV_a_cell": 3, "some_with_other_sites_or_bonds (which needn't be the next lowest)": [{"r²SCAN+rVV10_energy_above_this_one_eV_a_cell": 0.11, "added_atoms": "2 Br bonded to 1 H; 2 H bonded to 1 Br. Broken bonds of the surface's own: 1."}, {"r²SCAN+rVV10_energy_above_this_one_eV_a_cell": 0.32, "added_atoms": "2 Br bonded to 1 Mo; 2 H bonded to 1 O. Broken bonds of the surface's own: 2."}]}, "structure": {"about": "Relaxed in r²SCAN+rVV10, in Cartesian Å, and without its 36 deepest atoms.", "cell": [[11.036, 0.0, 0.0], [0.0, 11.71, 0.0], [0.0, 0.0, 26.0]], "added": ["Br 9.96 9.93 10.46", "H 1.41 9.72 10.17", "Br 2.82 9.92 10.03", "H 9.43 8.70 9.98"], "others": ["O 0.86 0.20 8.24", "O 4.67 0.17 8.23", "O 0.85 7.87 8.22", "O 4.67 7.89 8.22", "O 8.27 4.04 8.22", "O 4.59 4.03 8.22", "O 8.23 0.15 8.22", "O 0.91 4.03 8.22", "O 8.29 7.90 8.22", "Mo 0.91 0.30 6.58", "Mo 4.60 0.30 6.57", "Mo 0.91 8.09 6.57", "Mo 4.60 8.09 6.57", "Mo 4.59 4.19 6.56", "Mo 8.27 4.19 6.56", "Mo 8.27 0.30 6.56", "Mo 0.91 4.19 6.56", "Mo 8.27 8.09 6.55", "O 0.91 9.83 6.40", "O 4.60 9.83 6.38", "O 8.27 9.83 6.36", "O 4.59 5.93 6.33", "O 0.91 5.92 6.32", "O 8.27 2.03 6.32", "O 8.27 5.93 6.32", "O 4.59 2.03 6.32", "O 0.92 2.03 6.31", "O 2.75 11.70 6.07", "O 2.75 7.80 6.06", "O 10.11 11.70 6.03", "O 6.43 3.90 6.03", "O 2.75 3.90 6.03", "O 10.11 3.90 6.02", "O 6.44 7.80 6.01", "O 6.43 11.70 6.01", "O 10.11 7.80 6.01"]}, "second_code": {"method": "r²SCAN+rVV10 single points on the same structures, in our DFT code and in VASP (600 eV), in eV. Both use one k-point, so they compare the codes and aren't converged values.", "HBr(g) → HBr(surface, split or whole)": {"our DFT code": -0.22, "VASP": -0.22}, "taking off H₂O(g)": {"our DFT code": 0.96, "VASP": 0.98}}, "run_times": ["r²SCAN+rVV10 relaxation of the starting surface in our DFT code, with other functionals' single points (72 atoms): 564 s on 16 vCPUs (AMD EPYC).", "r²SCAN+rVV10 relaxations of a gas in our DFT code, with other functionals' single points, 2 runs (2 to 3 atoms): 320 to 800 s each on 8 vCPUs (AMD EPYC).", "relaxations with the treatment undone, on the learned potential PET-MAD-S (1.6): 23 s on 16 vCPUs (AMD EPYC 9755).", "HSE06 single points in our DFT code, from r²SCAN+rVV10's states (72 atoms): 723 s on 32 vCPUs (AMD EPYC 9755).", "basin hopping on the learned potentials PET-MAD-XS and PET-MAD-S (1.6), 3 runs (76 atoms): 897 to 2,101 s each on 16 vCPUs (AMD EPYC, Intel Xeon).", "r²SCAN+rVV10 relaxations of a coverage's candidates in our DFT code, with other functionals' single points, 2 runs (76 atoms): 952 to 1,954 s each on 16 vCPUs (AMD EPYC, AMD EPYC 9755).", "relaxations with a learned potential, and not DFT (76 atoms): 5 s on one shared H100.", "a look for atoms to remove, on the learned potential PET-MAD-S (1.6): 32 s on 16 vCPUs (Intel Xeon 6975P-C).", "r²SCAN+rVV10 relaxations of the surfaces that products leave behind, in our DFT code, with other functionals' single points (73 atoms): 1,458 s on 16 vCPUs (Intel Xeon 6975P-C).", "HSE06 single points in our DFT code, from r²SCAN+rVV10's states (76 atoms): 62 s on one H100.", "single point with r²SCAN+rVV10 in our DFT code, 3 runs (72 to 76 atoms): 57 to 169 s each on 16 vCPUs (AMD EPYC, Intel Xeon 6975P-C)."]}